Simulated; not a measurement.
{"formula": "Rb5Ni2O4", "space_group": "P-1", "property": "relaxed structure and formation energy", "method": {"name": "r²SCAN", "program": "dft", "known_error": "On oxides and halides in our tests, it missed measured formation enthalpies by 0.07 eV per atom and volumes by 1% on average. Its competing phases and elements may have used any of our builds. Put on one zero, their energies agreed within 0.13 meV per atom in nine of ten, but about one magnetic run in fifty ended in another state."}, "notes": ["A learned potential took the relaxation's first steps, and DFT finished it. No distortion of lower symmetry was looked for, except any that an order of spins or orbitals brings, so the crystal may be unstable against one.", "The hull is built from a list of measured and predicted phases of these elements, in the same method. Most of those were relaxed by a learned potential and then loosely by DFT, which in a few left the potential's cell as it was.", "In our tests the cohesive energies of 22 transition metals missed by 0.4 eV per atom on average, and a compound carries its elements' errors in proportion.", "A label such as Rb1 counts that element's sites, in the structure's order.", "The formation energy is relative to bcc Rb, ferromagnetic fcc Ni and O₂ molecules.", "Our list of phases has no other structure of this formula, so none was compared.", "r²SCAN can choose the wrong magnetic order, or give one to a crystal that really has none."], "caution": "Some of these results are doubtful; see the notes after them.", "values": {"formation_energy_eV_per_atom": -1.175, "energy_above_hull_meV_per_atom": 23, "cohesive_energy_eV_per_atom": 3.39, "band_gap_eV": 0.06, "gap_is_direct": true, "least_direct_gap_eV": 0.06, "density_g_per_cm3": 4.07, "volume_Å3_per_atom": 22.59, "magnetic_order": "ferromagnetic", "kind_of_order_is_decided_in_this_method": false, "net_moment_μB_per_formula_unit": 3.0, "dimensions_of_bonding": 3, "is_polar": false, "nearest_neighbours_Å": {"Ni–O": 1.75, "Rb–O": 2.77}, "neighbours": {"Rb1 and Rb2": "4 O at 2.84 to 2.96 Å [RbO₄ tetrahedron, angles 97 to 122°]", "Rb3": "4 O at 2.77 to 3.00 Å [RbO₄, all to one side, with angles of 70, 96, 99 and 164°; 1 more O at 3.71 Å]", "Rb4 and Rb5": "4 O (3 at 2.79 to 2.91 and 1 at 3.29 to 3.31 Å) [RbO₄, with angles of 93 to 124°]", "Ni1": "2 O at 1.75 and 1.76 Å (178° apart)", "Ni2": "3 O (1 at 1.76, 1 at 1.83 and 1 at 2.01 Å) [NiO₃, flat, with angles of 85, 116 and 159°]", "O1": "1 Ni at 1.76 Å and 6 Rb at 2.79 to 3.31 Å", "O2 and O3": "1 Ni at 1.75 to 1.76 Å and 5 Rb at 2.77 to 2.89 Å", "O4": "2 Ni at 1.83 and 2.01 Å (95° apart) and 4 Rb at 2.82 to 2.92 Å"}, "shortest_distances_of_other_pairs_Å": {"Ni–Ni": 2.84, "Rb–Ni": 3.28, "Rb–Rb": 3.54}, "lowest_mixture_of_other_formulas": [{"formula": "Rb3NiO2", "space_group": "Pnma", "share_of_atoms": 0.545, "formation_energy_eV_per_atom": -1.114, "structure_is_by_analogy": true}, {"formula": "Rb2NiO2", "space_group": "I4/mmm", "share_of_atoms": 0.455, "formation_energy_eV_per_atom": -1.299, "structure_is_from": "the Materials Project"}], "energy_above_that_mixture_meV_per_atom": 23}, "structure": {"cell": {"a": 7.024, "b": 9.188, "c": 9.47, "alpha": 61.13, "beta": 89.49, "gamma": 70.78}, "sites": [["Rb", "2i", 0.1042, 0.0653, 0.2207], ["Rb", "2i", 0.0899, 0.6679, 0.2215], ["Rb", "2i", 0.2764, 0.4424, 0.982], ["Rb", "2i", 0.372, 0.8631, 0.6304], ["Rb", "2i", 0.3864, 0.3283, 0.6191], ["Ni", "2i", 0.0109, 0.7112, 0.5732], ["Ni", "2i", 0.3698, 0.9265, 0.9667], ["O", "2i", 0.2026, 0.2855, 0.3289], ["O", "2i", 0.2284, 0.7052, 0.4809], ["O", "2i", 0.3098, 0.7598, 0.9559], ["O", "2i", 0.3326, 0.138, 0.9569]], "relaxed_in": "r²SCAN", "before_relaxation": {"source": "a guess, made by putting other elements into another crystal's structure, and relaxing or resizing it with learned potentials", "space_group": "P-1", "cell": {"a": 6.974, "b": 9.221, "c": 9.602, "alpha": 61.67, "beta": 89.5, "gamma": 71.22}, "sites": [["Rb", "2i", 0.0992, 0.0615, 0.218], ["Rb", "2i", 0.0987, 0.6693, 0.2195], ["Rb", "2i", 0.2724, 0.444, 0.9797], ["Rb", "2i", 0.3764, 0.8645, 0.6306], ["Rb", "2i", 0.3857, 0.3277, 0.6227], ["Ni", "2i", 0.0146, 0.7103, 0.5747], ["Ni", "2i", 0.3874, 0.921, 0.9681], ["O", "2i", 0.1974, 0.2851, 0.3267], ["O", "2i", 0.2318, 0.7037, 0.4826], ["O", "2i", 0.3071, 0.7667, 0.9505], ["O", "2i", 0.3198, 0.141, 0.954]]}}, "notes_on_the_results": {"notes": ["Through its 2 O, Ni1 shares no corner. Through its 3 O, Ni2 shares an edge with 1 Ni. That count leaves out Rb.", "The magnetic order is undecided, since the lowest states are too close to rank with confidence.", "The band gap is direct, at the zone-boundary point k = (0.5, 0, −0.5). Both edges of the gap belong to the minority spin. The valence bands are as high at the zone-boundary point k = (0, 0, 0.5), to within 0.01 eV. Here k is in the reciprocal axes of the conventional cell.", "Without a U, the gap in r²SCAN of a compound with moments on an open d shell can be several times too narrow."]}, "run_times": {"relaxation_and_ground_state": ["The learned potential PET-OMat, first guess at the structure, which DFT may not use (22 atoms): 11 s on 4 vCPUs (AMD EPYC).", "r²SCAN single point, 43 runs: from 31 s (22 atoms, 24 k-points, spin-polarised) to 9.3 min (22 atoms, 288 k-points, spin-polarised) on 16 vCPUs (Intel Xeon), summing to 93 min.", "r²SCAN relaxation (22 atoms, 80 k-points, spin-polarised, 11 steps): 3.3 min on 16 vCPUs (Intel Xeon).", "r²SCAN single point with band energies, 2 runs (22 atoms, 288 k-points, spin-polarised): 4.9 min (bands at 46 k-points) and 6.5 min (bands at 296 k-points) on 16 vCPUs (Intel Xeon).", "Together these used 29 vCPU-hours."]}}